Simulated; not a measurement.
{"formula": "NiIr2O6", "space_group": "P4_2/mnm", "property": "orbital make-up of the electronic states", "method": {"name": "r²SCAN+U (U = 2.4 eV on Ni), with Löwdin's projections of the states", "program": "our DFT code", "known_error": "In our tests on eleven compounds of Cr to Ni, VASP's U, which acts on other orbitals than our DFT code's, gave the d states 1 to 9 points more of the valence edge, in one made the lowest empty state another band's, and moved the d states' centre up by up to 0.4 eV and the anion's p down by up to 0.6 in the five where those were compared, while another choice of orbitals often changes a share by 10 to 60% of itself."}, "notes": ["Our DFT code projects the states on free atoms' orbitals, made orthogonal by Löwdin's method, and our own script averages over energy, so counts and shares are approximate.", "A shell's centre is the mean energy of the middle 80% of its filled states, over all its element's atoms, and its marks are the means around their 10% and 90% points. Its count includes its share of the bonds, so a formally empty shell has one too.", "What a shell has below the lowest energy that is counted, as in the 2s bands of N, O and F, is left out, so its count can be short.", "Energies are from the Fermi level, and states are counted down to −12 eV. A shell may have gaps between its marks, so its centre is a mean and needn't be a level. Weight in a distant band can pull a mark far out, and the centre too.", "The U lowers the filled states of the shell that it acts on and raises the empty ones, so these figures depend on its size.", "Densities of states are of both spins, and are converged to about 5%, except beside narrow peaks and in dips. Those at the Fermi level are averaged over about 0.1 eV, so beside a steep edge they take in its tail.", "The rest of the states lies in shells that aren't named, such as most elements' outer s, or in no orbital, as between the atoms. Most metals' empty p shells aren't projected on, so their neighbours' counts and shares take in part of that weight.", "These states are calculated without spin–orbit coupling, which would split Ir 5d.", "The remaining notes are on the crystal's structure and ground state.", "r²SCAN+U can choose the wrong magnetic order, or give one to a crystal that really has none."], "caution": "The crystal's structure or ground state is in some doubt; see the notes after the results.", "structure": {"cell": {"a": 4.478, "c": 9.306}, "sites": [["Ni", "2a", 0, 0, 0], ["Ir", "4e", 0, 0, 0.3321], ["O", "4f", 0.3109, 0.3109, 0], ["O", "8j", 0.3031, 0.3031, 0.3312]], "relaxed_in": "r²SCAN+U (U = 2.4 eV on Ni)", "starting_structure": "a guess, made by putting other elements into another crystal's structure, and relaxing or resizing it with learned potentials"}, "values": {"filled_shells": {"Ni 3d": {"electrons_per_atom": 8.1, "centre_eV": -3.3, "lower_mark_eV": -6.3, "upper_mark_eV": -1.6}, "Ir 5d": {"electrons_per_atom": 6.4, "centre_eV": -4.17, "lower_mark_eV": -7.9, "upper_mark_eV": -0.7}, "O 2p": {"electrons_per_atom": 4.9, "centre_eV": -4.56, "lower_mark_eV": -7.7, "upper_mark_eV": -1.3}}, "states_at_the_fermi_level_per_eV_per_atom": 0.29, "mean_states_per_eV_per_atom_in_ranges_from_the_fermi_level": {"−1.5 to 0 eV": 0.55, "−0.3 to 0 eV": 0.48, "0 to 0.3 eV": 0.33, "0 to 1.5 eV": 0.3}, "shares_at_the_fermi_level_percent": {"O 2p": 49, "Ir 5d": 42, "Ni 3d": 7, "the rest": 3}, "states_at_the_fermi_level_per_eV_per_atom_of_its_element": {"Ni 3d": 0.18, "Ir 5d": 0.55, "O 2p": 0.21}}, "ground_state": {"method": "r²SCAN+U", "program": "our DFT code", "energy_above_hull_meV_per_atom": 0, "magnetic_order": "ferrimagnetic"}, "notes_on_the_results": {"notes": ["Within 1.5 eV of the Fermi level the density of states, per eV and atom and averaged over about 0.1 eV, is highest (0.82) at −1.35 eV. Within 1.5 eV of the Fermi level it is lowest (0.000) at the upper end of that range.", "The remaining notes are on the crystal's structure and ground state.", "The electrons with a U may settle in several states, and this is the lowest that a search found in this cell.", "The crystal comes out as a metal with its U, which suits insulators: a U favours moments, and an order of charges or orbitals that would open a gap can be missed.", "Spin–orbit coupling takes the ground state's density of states at the Fermi level from 0.29 to 0.39 per eV per atom."]}, "run_times": {"this_property": ["Our DFT code, r²SCAN+U single point with density of states (18 atoms, 256 k-points, 1,575-point k-mesh for the density of states, spin-polarised): 1.9 min on 16 vCPUs (AMD EPYC)."]}}